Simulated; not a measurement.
{"formula": "Li8ThO6", "space_group": "R-3", "property": "Bader charges", "method": {"name": "r²SCAN, with Bader's analysis of the density", "program": "our DFT code", "known_error": "In our tests on over 100 crystals, our DFT code's and VASP's mean charges of an element differed by 0.01 e in the median, and by about 0.3 e at most, in perchlorates, where our DFT code's match a calculation with all the electrons."}, "notes": ["A Bader charge is not an oxidation state: in a salt it's usually smaller, and in an alloy it also counts how the atoms share the space.", "Our own script averages the atoms' charges, and gives any maximum of the density on a bond between two like atoms of a non-metal or metalloid to those atoms.", "The values leave out spin–orbit coupling.", "The remaining notes are on the crystal's structure and ground state.", "The gap in r²SCAN is typically 20 to 30% too narrow, by our tests.", "With spin–orbit coupling a gap in r²SCAN is usually too narrow, so it needn't be nearer the real one than the gap without."], "values": {"mean_charges_e": {"Li": 0.88, "Th": 2.61, "O": -1.61}, "mean_basin_volumes_Å3": {"Li": 3.1, "Th": 18.0, "O": 18.3}}, "structure": {"cell": {"a": 5.653, "c": 16.527}, "sites": [["Li", "6c", 0, 0, 0.3717], ["Li", "18f", 0.0206, 0.3044, 0.2074], ["Th", "3a", 0, 0, 0], ["O", "18f", 0.0032, 0.3592, 0.7551]], "relaxed_in": "r²SCAN", "starting_structure": "a calculated one from the Alexandria database"}, "ground_state": {"method": "r²SCAN", "program": "our DFT code", "energy_above_hull_meV_per_atom": 59, "magnetic_order": "none"}, "run_times": {"this_property": ["Our DFT code, r²SCAN single point with Bader charges (15 atoms, 320 k-points): 9 s on 4 vCPUs (AMD EPYC)."]}}